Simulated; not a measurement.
{"material": "PbSnO₃/K₀.₅Na₀.₅TaO₃ on PbSn₀.₂₅Ti₀.₇₅O₃(001)", "family": "junctions of perovskite oxides", "design": {"substrate": "PbSn0.25Ti0.75O3", "face": "001", "first": "PbSnO3", "second": "K0.5Na0.5TaO3"}, "junction": "PbSnO₃/K₀.₅Na₀.₅TaO₃ on PbSn₀.₂₅Ti₀.₇₅O₃(001)", "structure": "perovskite", "substrate": "PbSn₀.₂₅Ti₀.₇₅O₃", "face": "(001)", "method": {"program": "dft", "version": "0.2.0 for most permittivities and relaxations of superlattices", "settings": "PAW at 520 eV. Each layer is relaxed in r²SCAN as a strained bulk crystal. Its band edges are those of a dielectric-dependent hybrid, which is PBE0 with its share of exact exchange set once to the inverse of the layer's electronic permittivity in r²SCAN. r²SCAN adds the shifts from a finer k-mesh and from spin–orbit coupling. The potentials at the atoms of an r²SCAN superlattice line up the two layers, whose middles are held while the interfaces relax, and the barriers are the mean of its two interfaces'."}, "check_against_measurements": {"summary": "The barrier for holes was compared with five measured junctions (Schafranek et al., 2011; Treske et al., 2015; Baniecki et al., 2017; Kim et al., 2019; Hoffmann et al., 2026), which are too few for a verdict. Two of the five are photoemission values that their authors think 0.3 and 0.4 eV too small, and two more junctions were left out since laboratories disagree. Its mean error was 0.58 eV in a value, more than the measured values' mean size of 0.34 eV, and 0.43 eV in a change between two junctions, which beats predicting no change (0.73 eV) only through one of the five. Two barriers calculated as 1.1 eV were measured as 0.16 and 0.30 eV, and one calculated as −0.54 eV as 0.15 eV. HSE06, which hadn't been chosen beforehand, did better on the same five, with 0.37 eV in a value and 0.16 eV in a change. The barrier for electrons did worse than predicting no change, with a mean error of 1.2 eV on six junctions, whose values were derived from valence offsets and gaps, or from tunnelling fits that their authors call underestimates (Kim et al., 2017 and 2019; Cho et al., 2021). Alloys and the gaps are unchecked.", "properties": {"barrier for holes": {"bar": "missed, with too few cases, an error in a change of 0.43 eV, against a bar of 0.35 and 0.73 for predicting no change, and an error in a value of 0.58 eV, against a bar of 0.17", "least_change_taken_as_resolved": "0.75 eV"}}, "failed": {"barrier for electrons": "an error in a change of 0.83 eV, against a bar of 0.13 and 0.27 for predicting no change"}}, "warnings": "An alloy is one small ordered cell, the interfaces are undoped, and the atoms don't vibrate. Whether a layer could be grown, or would relax its strain, separate or take another structure, is untested. Each bulk layer keeps a centre of inversion, so a ferroelectric is calculated unpolarised. The superlattice's free planes can polarise. In five junctions with a titanate, barring their moves in the plane changed the r²SCAN line-up by up to 0.05 eV. Relaxed in the DFT code's r²SCAN, eleven alloys' lattice constants lay from 0.1% below to 0.8% above the interpolated ones, so an alloy's strains can be out by that much. Two B cations in equal amounts are in rock-salt order, whose gap may be far from a random alloy's. The layers share an AO plane at one interface and a BO₂ plane at the other, and the barriers are the mean of the two. Those planes leave no charge even where the cations' valences differ, so any electron gas is left out.", "definitions": "The barrier for electrons is the second layer's conduction edge less the first's, and that for holes is the first's valence edge less the second's. Of the four methods, the last is the result, and the only one that the check against measurements speaks of. The substrate only sets the lattice in the plane. Strain is positive under tension, against a lattice that in an alloy is interpolated linearly between calculated ones.", "barriers_from_the_first_layer_into_the_second_eV": {"r²SCAN": {"electrons": -0.02, "holes": 0.315}, "HSE06": {"electrons": 0.096, "holes": 0.49}, "dielectric-dependent hybrid": {"electrons": 0.214, "holes": 0.614}, "that hybrid with spin–orbit coupling": {"electrons": 0.092, "holes": 0.606}}, "calculated_alignment": "between straddling and staggered, as one barrier is under 0.1 eV", "layers": [{"material": "PbSnO₃", "is_an_ordered_model_of_an_alloy": false, "strains_along_the_cell_vectors_in_the_plane_percent": [-2.54, -2.54], "principal_strains_in_the_plane_percent": [-2.54, -2.54], "strain_along_the_growth_percent": 2.99, "mean_bonds_A": {"Sn–O": 2.054}, "mean_B_O_B_angles_degrees": {"in the plane": 156.2, "across the plane": 169.1}, "electronic_permittivity_r2scan": 5.57, "share_of_exact_exchange": 0.179, "orbitals_of_the_edges_r2scan": {"valence": {"O 2p": 0.747, "Pb 6s": 0.232, "Pb 6p": 0.01}, "conduction": {"O 2s": 0.137, "O 2p": 0.239, "Sn 5s": 0.582, "Pb 6s": 0.04}}, "gap_eV": {"r²SCAN": 2.412, "HSE06": 3.076, "dielectric-dependent hybrid": 3.22, "that hybrid with spin–orbit coupling": 3.204}, "structure_before_relaxing_A": {"symbols": ["O", "O", "O", "O", "O", "O", "O", "O", "O", "O", "O", "O", "Sn", "Sn", "Sn", "Sn", "Pb", "Pb", "Pb", "Pb"], "cell": [[5.613, 0.0, 0.0], [0.0, 5.613, 0.0], [0.0, 0.0, 8.270447]], "positions": [[1.262925, 1.543575, -0.206773], [4.069425, 1.262925, 0.206773], [1.543575, 4.350075, -0.206773], [4.350075, 4.069425, 0.206773], [0.280634, 0.0, 2.067612], [2.525866, 2.8065, 2.067612], [1.543575, 1.262925, 4.341996], [4.350075, 1.543575, 3.928451], [1.262925, 4.069425, 4.341996], [4.069425, 4.350075, 3.928451], [-0.280634, 0.0, 6.202835], [3.087134, 2.8065, 6.202835], [0.0, 0.0, 0.0], [2.8065, 2.8065, 0.0], [0.0, 0.0, 4.135224], [2.8065, 2.8065, 4.135224], [2.8065, 0.0, 2.067612], [0.0, 2.8065, 2.067612], [2.8065, 0.0, 6.202835], [0.0, 2.8065, 6.202835]]}, "structure_after_relaxing_A": {"symbols": ["O", "O", "O", "O", "O", "O", "O", "O", "O", "O", "O", "O", "Sn", "Sn", "Sn", "Sn", "Pb", "Pb", "Pb", "Pb"], "cell": [[5.613, 0.0, 0.0], [0.0, 5.613, 0.0], [0.0, -0.064764, 8.387628]], "positions": [[1.112982, 1.627435, 8.299498], [3.919482, 1.114301, 0.088129], [1.693518, 4.433935, 8.299498], [4.500018, 3.920801, 0.088129], [0.200118, -0.016191, 2.096907], [2.606382, 2.790309, 2.096907], [1.693518, 1.081919, 4.281943], [4.500018, 1.659817, 4.105685], [1.112982, 3.888419, 4.281943], [3.919482, 4.466317, 4.105685], [5.412882, -0.048573, 6.290721], [3.006618, 2.757927, 6.290721], [-0.0, 0.0, -0.0], [2.8065, 2.8065, -0.0], [-0.0, -0.032382, 4.193814], [2.8065, 2.774118, 4.193814], [2.746092, -0.016191, 2.096907], [0.060408, 2.790309, 2.096907], [2.866908, -0.048573, 6.290721], [-0.060408, 2.757927, 6.290721]]}}, {"material": "K₀.₅Na₀.₅TaO₃", "is_an_ordered_model_of_an_alloy": true, "strains_along_the_cell_vectors_in_the_plane_percent": [0.83, 0.83], "principal_strains_in_the_plane_percent": [0.83, 0.83], "strain_along_the_growth_percent": 0.75, "mean_bonds_A": {"Ta–O": 1.984}, "mean_B_O_B_angles_degrees": {"in the plane": 179.0, "across the plane": 180.0}, "electronic_permittivity_r2scan": 4.79, "share_of_exact_exchange": 0.209, "orbitals_of_the_edges_r2scan": {"valence": {"O 2p": 1.0}, "conduction": {"Ta 5d": 0.999}}, "gap_eV": {"r²SCAN": 2.706, "HSE06": 3.662, "dielectric-dependent hybrid": 4.048, "that hybrid with spin–orbit coupling": 3.901}, "structure_before_relaxing_A": {"symbols": ["O", "O", "O", "O", "O", "O", "O", "O", "O", "O", "O", "O", "Ta", "Ta", "Ta", "Ta", "K", "Na", "K", "Na"], "cell": [[5.613, 0.0, 0.0], [0.0, 5.613, 0.0], [0.0, 0.0, 7.834224]], "positions": [[1.262925, 1.543575, -0.195854], [4.069425, 1.262925, 0.195854], [1.543575, 4.350075, -0.195854], [4.350075, 4.069425, 0.195854], [0.280653, 0.0, 1.958556], [2.525847, 2.8065, 1.958556], [1.262925, 1.543575, 4.112966], [4.069425, 1.262925, 3.721258], [1.543575, 4.350075, 4.112966], [4.350075, 4.069425, 3.721258], [-0.280653, 0.0, 5.875668], [3.087153, 2.8065, 5.875668], [0.0, 0.0, 0.0], [2.8065, 2.8065, 0.0], [0.0, 0.0, 3.917112], [2.8065, 2.8065, 3.917112], [2.8065, 0.0, 1.958556], [0.0, 2.8065, 1.958556], [2.8065, 0.0, 5.875668], [0.0, 2.8065, 5.875668]]}, "structure_after_relaxing_A": {"symbols": ["O", "O", "O", "O", "O", "O", "O", "O", "O", "O", "O", "O", "Ta", "Ta", "Ta", "Ta", "K", "Na", "K", "Na"], "cell": [[5.613, 0.0, 0.0], [0.0, 5.613, 0.0], [0.0, 0.0, 7.93216]], "positions": [[1.391638, 1.414862, 7.932079], [4.221996, 1.415497, -6.1e-05], [1.391004, 4.197503, 7.932221], [4.221362, 4.198138, 8.1e-05], [1.3e-05, 0.000132, 1.98304], [2.806517, 2.806391, 1.98304], [1.391638, 1.414862, 3.966161], [4.221996, 1.415497, 3.966141], [1.391004, 4.197503, 3.966019], [4.221362, 4.198138, 3.965999], [5.612987, -0.000132, 5.94912], [2.806483, 2.806609, 5.94912], [-0.0, -0.0, 0.0], [2.8065, 2.8065, 0.0], [-0.0, -0.0, 3.96608], [2.8065, 2.8065, 3.96608], [2.806508, 1.1e-05, 1.98304], [7.8e-05, 2.806498, 1.98304], [2.806492, -1.1e-05, 5.94912], [-7.8e-05, 2.806502, 5.94912]]}}], "superlattice": {"thicknesses_A": {"K₀.₅Na₀.₅TaO₃": 21.8, "PbSnO₃": 27.3}, "atoms_held": [1, 3, 6, 8, 11, 14, 17, 20, 23, 26, 29, 31, 34, 36, 39, 42, 45, 48, 51, 53, 56, 59, 63, 66, 70, 73, 76, 79, 82, 85, 89, 92, 95, 98, 102, 105, 108, 111, 115, 118], "structure_before_relaxing_A": {"symbols": ["O", "O", "O", "O", "O", "O", "O", "O", "O", "O", "O", "O", "O", "O", "O", "O", "O", "O", "O", "O", "O", "O", "O", "O", "O", "O", "O", "O", "O", "O", "O", "O", "O", "Ta", "Ta", "Ta", "Ta", "Ta", "Ta", "Ta", "Ta", "Ta", "Ta", "Ta", "K", "K", "K", "Na", "Na", "Na", "K", "K", "Na", "Na", "Na", "O", "O", "O", "O", "O", "O", "O", "O", "O", "O", "O", "O", "O", "O", "O", "O", "O", "O", "O", "O", "O", "O", "O", "O", "O", "O", "O", "O", "O", "O", "O", "O", "O", "O", "O", "O", "O", "O", "O", "Sn", "Sn", "Sn", "Sn", "Sn", "Sn", "Sn", "Sn", "Sn", "Sn", "Sn", "Sn", "Sn", "Pb", "Pb", "Pb", "Pb", "Pb", "Pb", "Pb", "Pb", "Pb", "Pb", "Pb", "Pb", "Pb"], "cell": [[5.613, 0.0, 0.0], [0.0, 5.613, 0.0], [0.0, -0.210483, 49.073231]], "positions": [[1.391638, 1.204379, 49.07315], [1.391638, 1.414862, 7.932079], [1.391638, 1.414862, 15.864239], [4.221996, 1.415497, 7.932099], [4.221996, 1.415497, 15.864259], [1.391004, 4.197503, 6.1e-05], [1.391004, 4.197503, 7.932221], [1.391004, 4.197503, 15.864381], [4.221362, 4.198138, 7.932241], [4.221362, 4.198138, 15.864401], [1.3e-05, 0.000132, 1.98304], [1.3e-05, 0.000132, 9.9152], [1.3e-05, 0.000132, 17.84736], [2.806517, 2.806391, 1.98304], [2.806517, 2.806391, 9.9152], [2.806517, 2.806391, 17.84736], [1.391638, 1.414862, 3.966161], [1.391638, 1.414862, 11.898321], [1.391638, 1.414862, 19.830481], [4.221996, 1.415497, 3.966141], [4.221996, 1.415497, 11.898301], [4.221996, 1.415497, 19.830461], [1.391004, 4.197503, 3.966019], [1.391004, 4.197503, 11.898179], [1.391004, 4.197503, 19.830339], [4.221362, 4.198138, 3.965999], [4.221362, 4.198138, 11.898159], [4.221362, 4.198138, 19.830319], [5.612987, -0.000132, 5.94912], [5.612987, -0.000132, 13.88128], [2.806483, 2.806609, 5.94912], [2.806483, 2.806609, 13.88128], [2.806483, 2.806609, 21.81344], [0.0, 0.0, -0.0], [0.0, 0.0, 7.93216], [0.0, 0.0, 15.86432], [2.8065, 2.8065, 7.93216], [2.8065, 2.8065, 15.86432], [0.0, 0.0, 3.96608], [0.0, 0.0, 11.89824], [0.0, 0.0, 19.8304], [2.8065, 2.8065, 3.96608], [2.8065, 2.8065, 11.89824], [2.8065, 2.8065, 19.8304], [2.806508, 1.1e-05, 1.98304], [2.806508, 1.1e-05, 9.9152], [2.806508, 1.1e-05, 17.84736], [7.8e-05, 2.806498, 1.98304], [7.8e-05, 2.806498, 9.9152], [7.8e-05, 2.806498, 17.84736], [2.806492, -1.1e-05, 5.94912], [2.806492, -1.1e-05, 13.88128], [5.612922, 2.806502, 5.94912], [5.612922, 2.806502, 13.88128], [5.612922, 2.806502, 21.81344], [1.112982, 1.676008, 23.822217], [1.112982, 1.611244, 32.209845], [1.112982, 1.54648, 40.597473], [3.919482, 1.09811, 23.998476], [3.919482, 1.033346, 32.386104], [3.919482, 0.968582, 40.773732], [3.919482, 1.114301, 0.088129], [1.693518, 4.482508, 23.822217], [1.693518, 4.417744, 32.209845], [1.693518, 4.35298, 40.597473], [4.500018, 3.90461, 23.998476], [4.500018, 3.839846, 32.386104], [4.500018, 3.775082, 40.773732], [4.500018, 3.920801, 0.088129], [0.200118, -0.032382, 26.007254], [0.200118, -0.097146, 34.394882], [0.200118, -0.16191, 42.78251], [2.606382, 2.774118, 26.007254], [2.606382, 2.709354, 34.394882], [2.606382, 2.64459, 42.78251], [1.693518, 1.065728, 28.19229], [1.693518, 1.000964, 36.579918], [1.693518, 0.9362, 44.967546], [4.500018, 1.643626, 28.016032], [4.500018, 1.578862, 36.40366], [4.500018, 1.514098, 44.791288], [1.112982, 3.872228, 28.19229], [1.112982, 3.807464, 36.579918], [1.112982, 3.7427, 44.967546], [3.919482, 4.450126, 28.016032], [3.919482, 4.385362, 36.40366], [3.919482, 4.320598, 44.791288], [5.412882, 0.0, 21.81344], [5.412882, -0.064764, 30.201068], [5.412882, -0.129528, 38.588696], [5.412882, -0.194292, 46.976324], [3.006618, 2.741736, 30.201068], [3.006618, 2.676972, 38.588696], [3.006618, 2.612208, 46.976324], [0.0, -0.016191, 23.910347], [0.0, -0.080955, 32.297975], [0.0, -0.145719, 40.685603], [2.8065, 2.790309, 23.910347], [2.8065, 2.725545, 32.297975], [2.8065, 2.660781, 40.685603], [2.8065, 2.8065, 0.0], [0.0, -0.048573, 28.104161], [0.0, -0.113337, 36.491789], [0.0, -0.178101, 44.879417], [2.8065, 2.757927, 28.104161], [2.8065, 2.693163, 36.491789], [2.8065, 2.628399, 44.879417], [2.746092, -0.032382, 26.007254], [2.746092, -0.097146, 34.394882], [2.746092, -0.16191, 42.78251], [0.060408, 2.774118, 26.007254], [0.060408, 2.709354, 34.394882], [0.060408, 2.64459, 42.78251], [2.866908, 0.0, 21.81344], [2.866908, -0.064764, 30.201068], [2.866908, -0.129528, 38.588696], [2.866908, -0.194292, 46.976324], [5.552592, 2.741736, 30.201068], [5.552592, 2.676972, 38.588696], [5.552592, 2.612208, 46.976324]]}, "structure_after_relaxing_A": {"symbols": ["O", "O", "O", "O", "O", "O", "O", "O", "O", "O", "O", "O", "O", "O", "O", "O", "O", "O", "O", "O", "O", "O", "O", "O", "O", "O", "O", "O", "O", "O", "O", "O", "O", "Ta", "Ta", "Ta", "Ta", "Ta", "Ta", "Ta", "Ta", "Ta", "Ta", "Ta", "K", "K", "K", "Na", "Na", "Na", "K", "K", "Na", "Na", "Na", "O", "O", "O", "O", "O", "O", "O", "O", "O", "O", "O", "O", "O", "O", "O", "O", "O", "O", "O", "O", "O", "O", "O", "O", "O", "O", "O", "O", "O", "O", "O", "O", "O", "O", "O", "O", "O", "O", "O", "Sn", "Sn", "Sn", "Sn", "Sn", "Sn", "Sn", "Sn", "Sn", "Sn", "Sn", "Sn", "Sn", "Pb", "Pb", "Pb", "Pb", "Pb", "Pb", "Pb", "Pb", "Pb", "Pb", "Pb", "Pb", "Pb"], "cell": [[5.613, 0.0, 0.0], [0.0, 5.613, 0.0], [0.0, -0.210483, 49.073231]], "positions": [[1.242686, 1.319329, 48.914423], [1.391638, 1.414862, 7.932079], [1.38102, 1.41796, 15.831532], [4.221996, 1.415497, 7.932099], [4.212076, 1.414249, 15.870426], [1.56547, 4.405017, -0.128055], [1.391004, 4.197503, 7.932221], [1.382659, 4.198043, 15.86499], [4.221362, 4.198138, 7.932241], [4.214277, 4.197535, 15.900923], [0.054126, 0.068398, 1.961429], [1.3e-05, 0.000132, 9.9152], [0.037852, 0.046828, 17.852286], [2.730798, 2.775498, 2.014349], [2.806517, 2.806391, 9.9152], [2.733149, 2.760693, 17.851433], [1.386816, 1.41789, 4.017811], [1.391638, 1.414862, 11.898321], [1.379337, 1.405696, 19.940149], [4.226217, 1.417643, 3.962794], [4.221996, 1.415497, 11.898301], [4.192209, 1.376689, 19.823352], [1.384644, 4.208132, 3.973915], [1.391004, 4.197503, 11.898179], [1.40374, 4.200859, 19.837121], [4.227993, 4.20746, 3.925551], [4.221362, 4.198138, 11.898159], [4.233695, 4.165769, 19.708336], [5.599404, -0.011666, 5.950354], [5.612987, -0.000132, 13.88128], [2.821716, 2.820502, 5.950672], [2.806483, 2.806609, 13.88128], [2.938296, 2.885711, 21.806052], [0.018235, 0.001109, 0.017733], [0.0, 0.0, 7.93216], [0.006239, 0.002344, 15.867085], [2.8065, 2.8065, 7.93216], [2.805558, 2.801585, 15.867484], [0.01627, 0.012447, 3.983783], [0.0, -0.0, 11.89824], [-0.015604, 0.000422, 19.84068], [2.816168, 2.812325, 3.947146], [2.8065, 2.8065, 11.89824], [2.806806, 2.820138, 19.839893], [2.827028, -0.003367, 1.987079], [2.806508, 1.1e-05, 9.9152], [2.80219, -0.000882, 17.843893], [0.033062, 2.812958, 2.06107], [7.8e-05, 2.806498, 9.9152], [0.015649, 2.811513, 17.820726], [2.812105, 0.003093, 5.951385], [2.806492, -1.1e-05, 13.88128], [5.619797, 2.817518, 5.960025], [5.612922, 2.806502, 13.88128], [5.556143, 2.859, 21.885381], [1.108474, 1.670778, 23.666003], [1.112982, 1.611244, 32.209845], [1.112413, 1.543158, 40.573069], [3.884011, 1.077136, 23.905827], [3.919482, 1.033346, 32.386104], [3.911306, 0.959481, 40.750863], [4.095381, 1.210903, -0.106087], [1.705593, 4.510894, 23.880311], [1.693518, 4.417744, 32.209845], [1.688723, 4.347648, 40.638252], [4.47316, 3.918765, 24.041431], [4.500018, 3.839846, 32.386104], [4.494053, 3.775727, 40.789065], [4.458926, 4.034823, 0.069473], [0.177573, 0.121744, 25.986475], [0.200118, -0.097146, 34.394882], [0.183188, -0.039079, 42.789218], [2.61546, 2.626434, 25.987381], [2.606382, 2.709354, 34.394882], [2.629415, 2.517107, 42.788189], [1.692929, 1.066132, 28.231924], [1.693518, 1.000964, 36.579918], [1.708594, 0.925837, 45.016841], [4.506398, 1.655005, 28.043734], [4.500018, 1.578862, 36.40366], [4.520065, 1.519154, 44.867004], [1.1124, 3.875618, 28.115144], [1.112982, 3.807464, 36.579918], [1.111502, 3.725972, 44.911783], [3.926662, 4.444823, 27.975111], [3.919482, 4.385362, 36.40366], [3.926088, 4.322653, 44.761644], [5.488376, -0.144803, 21.80563], [5.426475, -0.147661, 30.193859], [5.412882, -0.129528, 38.588696], [5.498674, -0.316146, 46.988628], [2.99813, 2.824538, 30.193246], [3.006618, 2.676972, 38.588696], [2.997492, 2.756228, 46.962311], [-0.014715, -0.015917, 23.887969], [0.0, -0.080955, 32.297975], [-0.002825, -0.149039, 40.688491], [2.793553, 2.796353, 23.888486], [2.8065, 2.725545, 32.297975], [2.804937, 2.658708, 40.686865], [2.826242, 2.806964, -0.015026], [-0.000182, -0.042234, 28.0906], [0.0, -0.113337, 36.491789], [0.008984, -0.184655, 44.892503], [2.803961, 2.756663, 28.090959], [2.8065, 2.693163, 36.491789], [2.816519, 2.625315, 44.881709], [2.75109, 0.014773, 25.992611], [2.746092, -0.097146, 34.394882], [2.751434, -0.118829, 42.772429], [0.044098, 2.729259, 25.980973], [0.060408, 2.709354, 34.394882], [0.057915, 2.590103, 42.801346], [2.779724, 0.022228, 21.965454], [2.866446, -0.100896, 30.203441], [2.866908, -0.129528, 38.588696], [2.85618, -0.247955, 46.975509], [5.55659, 2.784752, 30.183559], [5.552592, 2.676972, 38.588696], [5.570002, 2.649865, 46.99003]]}}, "run_times": ["r²SCAN relaxation of a strained layer in the DFT code, 4 runs (20 atoms): 43 to 70 s each on 16 vCPUs (Intel Xeon).", "r²SCAN bands and permittivity of a strained layer in the DFT code, 2 runs (20 atoms): 106 to 160 s each on 16 vCPUs (Intel Xeon).", "r²SCAN, HSE06, dielectric-dependent hybrid and spin–orbit levels of a strained layer in the DFT code, 2 runs (20 atoms): 137 to 144 s each on 16 vCPUs (Intel Xeon).", "r²SCAN relaxation of the superlattice (120 atoms): 421 s on 16 vCPUs (Intel Xeon)."]}